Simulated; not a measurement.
{"formula": "C20H18I4N4O2", "space_group": "P-1", "property": "band gap under pressure", "method": {"name": "r²SCAN+rVV10, from cells of slightly less and more volume with the shape and atoms relaxed, at 0 K", "program": "dft", "known_error": "In our tests of r²SCAN on nine mostly stiff crystals without moments, the gap's dE/d ln V was on average 1.0 eV from the measured one and its dE/dP 7 meV per GPa, though a soft crystal's error per GPa can be many times that."}, "notes": ["Its molecules, chains or layers are only weakly bound to one another, so the modulus, and any slope per GPa, is rough.", "The slopes leave out spin–orbit coupling, which can change them."], "caution": "Some of these results are doubtful; see the notes after them.", "values": {"gap_slope_with_pressure_meV_per_GPa": -75.2, "gap_slope_with_log_volume_eV": 0.77, "least_direct_gap_slope_with_log_volume_eV": 0.72, "hydrostatic_bulk_modulus_GPa": 10.3}, "structure": {"cell": {"a": 4.926, "b": 8.123, "c": 15.869, "alpha": 95.06, "beta": 97.19, "gamma": 98.76}, "sites": [["C", "2i", 0.0396, 0.0618, 0.4682], ["C", "2i", 0.0505, 0.451, 0.7645], ["C", "2i", 0.1329, 0.8638, 0.7257], ["C", "2i", 0.1359, 0.7709, 0.638], ["C", "2i", 0.2329, 0.5659, 0.2556], ["C", "2i", 0.3041, 0.4651, 0.7773], ["C", "2i", 0.4083, 0.0342, 0.857], ["C", "2i", 0.3202, 0.8891, 0.0993], ["C", "2i", 0.4215, 0.9438, 0.769], ["C", "2i", 0.4116, 0.5124, 0.203], ["H", "2i", 0.0008, 0.0408, 0.2817], ["H", "2i", 0.0604, 0.3133, 0.3828], ["H", "2i", 0.0395, 0.776, 0.7665], ["H", "2i", 0.2797, 0.1324, 0.8515], ["H", "2i", 0.3117, 0.9469, 0.8977], ["H", "2i", 0.3034, 0.6967, 0.6396], ["H", "2i", 0.3682, 0.9247, 0.5594], ["H", "2i", 0.519, 0.0327, 0.7294], ["H", "2i", 0.4479, 0.1528, 0.2235], ["O", "2i", 0.2847, 0.108, 0.4591], ["N", "2i", 0.1014, 0.8279, 0.0664], ["N", "2i", 0.1746, 0.8859, 0.5739], ["I", "2i", 0.2369, 0.3776, 0.0834], ["I", "2i", 0.4028, 0.682, 0.38]], "relaxed_in": "r²SCAN+rVV10", "starting_structure": "a measured one from the Crystallography Open Database"}, "ground_state": {"method": "r²SCAN+rVV10", "program": "dft", "energy_above_hull_meV_per_atom": 386, "band_gap_eV": 0.42, "band_gap_with_spin_orbit_eV": 0.41, "magnetic_order": "none"}, "notes_on_the_results": {"notes": ["With 2% less and more volume (steps of 0.02 in ln V), and the shape and atoms relaxed, the pressure changes by +0.22 and −0.19 GPa, which is a bulk modulus of 10.3 GPa. Each 1% of volume changes a by 0.06%, b by 0.87% and c by 0.17%, and the angles too.", "The r²SCAN+rVV10 gap changes by −16 meV when squeezed and by +15 meV when stretched, so dE/d ln V is 0.77 eV and dE/dP is −75.2 meV per GPa.", "The least direct gap changes by −15 meV when squeezed and by +14 meV when stretched, so its dE/d ln V is 0.72 eV and its dE/dP is −70.5 meV per GPa.", "A slope of under 1 eV in the volume is within the method's error, so even its sign is unsure.", "The remaining notes are on the crystal's structure and ground state.", "Its volume ends 7% smaller and its cell's b ends 7% shorter than in the measured structure from which it began. The calculation leaves out thermal and zero-point expansion.", "In r²SCAN+rVV10, a gap as narrow as this crystal's is often half the real one, or less."]}, "run_times": {"this_property": ["r²SCAN+rVV10 relaxation in a fixed cell, 11 runs (48 atoms, 80 k-points): from 56 s (4 steps) to 2.3 min (11 steps) on 16 vCPUs (AMD EPYC), summing to 16 min.", "r²SCAN+rVV10 single point with band energies, 3 runs (48 atoms, bands at 56 k-points): from 24 s to 27 s (both of those: 36 k-points) on 16 vCPUs (AMD EPYC), summing to 76 s.", "Together these used 4.6 vCPU-hours."]}}